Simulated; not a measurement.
{"material": "amorphous Al₃₂Hf₃₁Si₂₆Sc₁₁ oxide", "family": "amorphous high-κ oxides", "design": {"base": "Al", "second": "Hf", "second_percent": 31, "third": "Si", "third_percent": 26, "fourth": "Sc", "fourth_percent": 11, "nitrogen": 0}, "nominal_atomic_percent": {"Al": 11.49, "Hf": 11.13, "O": 64.09, "Sc": 3.95, "Si": 9.34}, "method": "One cell of this glass, which learned potentials quenched from the melt and DFT then relaxed. One cell's values scatter about the glass's. Springs kept the hot anions from pairing. So fast a quench leaves more disorder than a real glass has, and the composition may really crystallise or unmix. VASP then calculated the cells in r²SCAN+rVV10 at one k-point, without spin. A learned potential proposes how the ions follow a strain or a field, and directions in which it slides are pinned. That can leave one cell's modulus a fifth too high. The moduli are Voigt's averages, an upper bound. Neighbours are counted within 1.32 times the cation's usual distance to its three nearest anions, and their means are over the cations. The mean bond length averages each kind of bond's median. The formation energy is from the elements' crystals and molecules, with no correction. The electrons' responses are plain r²SCAN's. The spectrum is of independent electrons on a finer mesh, with the empty bands raised by HSE06's shift. Tauc's line is fitted where α is 30,000 to 200,000 per cm, and no gap is given where it ends well below the cells' lowest transitions. The index is at 633 nm, from ε∞ in a finite field, with that spectrum's dispersion.", "check_against_measurements": {"summary": "Against measurements on dense films and bulk glasses of oxides and oxynitrides, this method's mean error, and its root-mean-square error in a change, were: density 1% low and 5% (45 cases); Young's modulus 18% low and 21% (29 cases); index 1% high and 3% (34 cases); dielectric constant κ 3% low and 37% (76 cases); Tauc gap 13% low and 23% (31 cases, and 1 with no value). Over amorphous materials of all sorts, they were 1% high and 2% for 50 bond lengths, and 1% high and 13% for 53 coordination numbers. No formation energy or thermal conductivity was compared.", "properties": {"density": {"bar": "met", "least_change_taken_as_resolved": "12%"}, "Young's modulus": {"bar": "missed, with an error in a change of 21% (23% among films), against a bar of 11% and 64% for predicting no change", "least_change_taken_as_resolved": "26%"}, "refractive index": {"bar": "missed, with an error in a change of 4.1% among films, against a bar of 3.5% and 19% for predicting no change", "least_change_taken_as_resolved": "7%"}, "dielectric constant κ": {"bar": "missed, with an error in a change of 37% (45% among films), against a bar of 15% and 90% for predicting no change", "least_change_taken_as_resolved": "57%"}, "Tauc gap": {"bar": "missed, with an error in a change of 23%, against a bar of 9% and 39% for predicting no change", "least_change_taken_as_resolved": "26%"}, "mean bond length": {"bar": "missed, with an error in a change of 2.7% among films, against a bar of 2% and 22% for predicting no change", "least_change_taken_as_resolved": "4%"}, "mean coordination number": {"bar": "missed, with an error in a change of 13% (15% among films), against a bar of 10% and 69% for predicting no change", "least_change_taken_as_resolved": "17%"}}}, "atoms_in_the_cell": {"Al": 12, "Hf": 11, "O": 64, "Sc": 4, "Si": 9}, "density_g_per_cm3": 4.947, "youngs_modulus_gpa": 108.001, "mean_coordination": 4.861, "mean_bond_length_angstrom": 1.907, "formation_energy_ev_per_atom": -3.341, "bulk_modulus_gpa": 87.755, "shear_modulus_gpa": 41.703, "failures": [], "structure_from_the_learned_potential": {"cubic_cell_side_angstrom": 10.807, "positions_angstrom": {"Al": [[4.978, 3.348, 8.673], [2.965, 8.932, 6.224], [4.794, 6.253, 1.225], [0.756, 6.781, 1.9], [1.916, 4.321, 8.366], [1.311, 3.259, 5.343], [2.098, 1.452, 1.106], [6.944, 9.109, 0.573], [5.284, 1.107, 3.277], [6.071, 3.234, 0.869], [5.788, 5.832, 5.141], [9.141, 9.854, 4.837]], "Hf": [[4.504, 0.596, 6.83], [8.179, 0.81, 7.398], [1.888, 7.57, 10.188], [8.21, 0.732, 1.842], [8.939, 6.987, 6.624], [10.294, 1.818, 9.72], [10.422, 5.29, 9.768], [5.023, 0.63, 10.674], [6.298, 8.719, 3.362], [9.485, 8.859, 9.225], [0.985, 0.56, 6.284]], "O": [[3.744, 5.297, 2.226], [8.356, 8.793, 7.49], [2.761, 7.393, 6.991], [1.902, 4.764, 6.596], [5.18, 1.934, 1.709], [0.534, 0.88, 8.126], [9.935, 5.845, 5.304], [10.712, 6.747, 0.3], [8.833, 5.152, 1.819], [8.448, 2.587, 8.611], [4.183, 6.901, 10.461], [7.774, 9.465, 2.158], [2.481, 3.856, 4.145], [9.591, 0.113, 3.449], [6.991, 1.714, 3.611], [3.404, 3.855, 8.957], [1.533, 5.842, 9.231], [10.066, 8.373, 5.383], [8.63, 4.776, 7.096], [6.308, 4.396, 8.265], [7.476, 9.316, 4.9], [9.872, 2.544, 2.658], [7.775, 2.821, 1.27], [6.967, 0.151, 0.387], [8.343, 5.083, 9.68], [9.101, 0.047, 9.027], [8.164, 8.142, 10.53], [1.565, 9.323, 5.125], [9.901, 6.918, 8.399], [6.034, 4.992, 0.821], [8.424, 3.912, 4.469], [5.567, 6.98, 3.89], [6.992, 6.728, 6.134], [5.64, 2.536, 10.109], [0.326, 3.652, 8.764], [9.645, 0.17, 6.119], [0.16, 7.917, 3.068], [1.705, 6.749, 4.814], [4.135, 0.659, 8.851], [1.072, 0.639, 2.214], [4.616, 9.415, 5.884], [2.532, 3.011, 1.662], [3.222, 0.244, 0.495], [9.62, 0.876, 0.589], [7.516, 2.201, 6.128], [6.201, 7.536, 1.431], [0.645, 9.144, 9.64], [1.317, 1.507, 10.356], [2.189, 7.546, 1.252], [4.516, 1.461, 4.806], [5.424, 9.325, 10.445], [2.598, 10.414, 7.127], [4.914, 2.53, 7.111], [10.137, 3.573, 0.226], [5.176, 10.224, 2.928], [0.718, 1.649, 4.522], [4.127, 5.524, 5.721], [6.382, 10.767, 7.343], [5.508, 7.873, 8.288], [1.061, 5.131, 2.339], [2.32, 2.148, 6.32], [3.184, 8.882, 9.3], [5.949, 4.011, 4.785], [10.522, 3.314, 6.0]], "Sc": [[4.067, 3.324, 5.498], [6.365, 8.712, 6.769], [7.688, 6.175, 0.606], [2.171, 10.773, 9.302]], "Si": [[4.641, 8.194, 9.566], [0.683, 8.017, 4.555], [7.188, 2.9, 4.737], [2.63, 6.122, 6.018], [7.846, 4.124, 8.42], [9.216, 3.609, 1.569], [10.785, 1.242, 3.153], [2.462, 4.356, 2.523], [9.418, 4.373, 5.661]]}}, "structure_relaxed_by_dft": {"cubic_cell_side_angstrom": 10.791, "positions_angstrom": {"Al": [[4.976, 3.347, 8.664], [2.958, 8.922, 6.212], [4.787, 6.243, 1.223], [0.75, 6.781, 1.893], [1.915, 4.304, 8.36], [1.313, 3.249, 5.338], [2.097, 1.433, 1.113], [6.925, 9.105, 0.574], [5.264, 1.111, 3.26], [6.075, 3.235, 0.858], [5.785, 5.817, 5.136], [9.118, 9.84, 4.836]], "Hf": [[4.5, 0.594, 6.82], [8.167, 0.803, 7.393], [1.889, 7.564, 10.176], [8.192, 0.734, 1.852], [8.935, 6.973, 6.62], [10.277, 1.81, 9.71], [10.416, 5.283, 9.75], [5.02, 0.632, 10.663], [6.271, 8.71, 3.349], [9.474, 8.845, 9.214], [0.98, 0.559, 6.28]], "O": [[3.74, 5.287, 2.223], [8.347, 8.783, 7.477], [2.75, 7.387, 6.988], [1.904, 4.751, 6.592], [5.174, 1.943, 1.695], [0.534, 0.879, 8.12], [9.943, 5.833, 5.299], [10.694, 6.748, 0.295], [8.821, 5.158, 1.819], [8.429, 2.581, 8.6], [4.168, 6.891, 10.449], [7.756, 9.447, 2.157], [2.468, 3.865, 4.141], [9.568, 0.119, 3.457], [6.979, 1.709, 3.593], [3.4, 3.841, 8.964], [1.541, 5.832, 9.216], [10.038, 8.355, 5.381], [8.626, 4.767, 7.088], [6.293, 4.402, 8.235], [7.45, 9.318, 4.889], [9.875, 2.555, 2.659], [7.766, 2.823, 1.275], [6.963, 0.154, 0.382], [8.327, 5.077, 9.669], [9.093, 0.051, 9.027], [8.139, 8.134, 10.508], [1.543, 9.312, 5.131], [9.889, 6.907, 8.399], [6.034, 4.992, 0.815], [8.42, 3.902, 4.458], [5.56, 6.966, 3.887], [6.996, 6.71, 6.118], [5.661, 2.533, 10.081], [0.324, 3.645, 8.746], [9.635, 0.158, 6.12], [0.143, 7.906, 3.063], [1.707, 6.74, 4.805], [4.134, 0.66, 8.838], [1.07, 0.617, 2.214], [4.612, 9.398, 5.861], [2.525, 2.991, 1.675], [3.217, 0.229, 0.49], [9.611, 0.883, 0.61], [7.498, 2.185, 6.117], [6.177, 7.533, 1.425], [0.648, 9.132, 9.603], [1.313, 1.508, 10.353], [2.186, 7.557, 1.263], [4.52, 1.462, 4.801], [5.411, 9.313, 10.427], [2.602, 10.404, 7.11], [4.913, 2.529, 7.104], [10.116, 3.571, 0.219], [5.159, 10.22, 2.882], [0.724, 1.64, 4.515], [4.128, 5.518, 5.718], [6.374, 10.742, 7.339], [5.505, 7.847, 8.275], [1.054, 5.125, 2.314], [2.326, 2.144, 6.316], [3.18, 8.868, 9.27], [5.94, 4.004, 4.773], [10.512, 3.296, 6.002]], "Sc": [[4.059, 3.323, 5.501], [6.357, 8.697, 6.757], [7.682, 6.184, 0.601], [2.173, 10.762, 9.287]], "Si": [[4.632, 8.179, 9.55], [0.67, 8.0, 4.551], [7.178, 2.892, 4.726], [2.63, 6.113, 6.015], [7.832, 4.122, 8.407], [9.205, 3.611, 1.57], [10.768, 1.239, 3.147], [2.455, 4.349, 2.52], [9.413, 4.362, 5.653]]}}, "run_times": ["melt and quench on the learned potential PET-MAD-S 1.6 (with VASP's single points, to correct its pressure), 6 runs (98 to 103 atoms): 5,402 to 8,135 s each on 4 vCPUs (AMD EPYC).", "r²SCAN+rVV10 relaxation in VASP, 6 runs (98 to 103 atoms): 248 to 665 s each on 16 vCPUs (AMD EPYC, Intel Xeon).", "r²SCAN response to a field in VASP, 4 runs (98 to 103 atoms): 930 to 1,986 s each on 16 vCPUs (AMD EPYC).", "r²SCAN+rVV10 force constants in VASP, 4 runs (98 to 103 atoms): 484 to 1,127 s each on 16 vCPUs (AMD EPYC, Intel Xeon).", "r²SCAN+rVV10 elastic constants in VASP, 6 runs (98 to 103 atoms): 907 to 1,186 s each on 16 vCPUs (AMD EPYC, Intel Xeon).", "HSE06 levels in VASP, 4 runs (98 to 103 atoms): 89 to 288 s each on 16 vCPUs (AMD EPYC).", "r²SCAN optical spectrum in VASP, 4 runs (98 to 103 atoms): 429 to 682 s each on 16 vCPUs (AMD EPYC, Intel Xeon)."]}